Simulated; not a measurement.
{"formula": "CaYAg2", "space_group": "P4/mmm", "property": "orbital make-up of the electronic states", "method": {"name": "r²SCAN, with Löwdin's projections of the states", "program": "our DFT code", "known_error": "In our tests on 61 crystals, our DFT code and VASP agreed within 0.05 eV on a centre and 1 point on a share nine times in ten, but another choice of orbitals often changes a share by 10 to 60% of itself, and typically moves a centre by 0.1 eV, or by 0.3 for an early metal's d and 0.7 for a metal's p."}, "notes": ["Our DFT code projects the states on free atoms' orbitals, made orthogonal by Löwdin's method, and our own script averages over energy, so counts and shares are approximate.", "A shell's centre is the mean energy of the middle 80% of its filled states, over all its element's atoms, and its marks are the means around their 10% and 90% points. Its count includes its share of the bonds, so a formally empty shell has one too.", "Energies are from the Fermi level, and states are counted down to −12 eV, or −17 for Y 4d. A shell may have gaps between its marks, so its centre is a mean and needn't be a level. Weight in a distant band can pull a mark far out, and the centre too.", "Densities of states are of both spins, and are converged to about 5%, except beside narrow peaks and in dips. Those at the Fermi level are averaged over about 0.1 eV, so beside a steep edge they take in its tail.", "The rest of the states lies in shells that aren't named, such as most elements' outer s, or in no orbital, as between the atoms. Most metals' empty p shells aren't projected on, so their neighbours' counts and shares take in part of that weight.", "The empty d shell of Ca is projected on for the shares, and not for the counts.", "The d shells of Ca and Y are wide enough to take in part of the neighbours' states, so their weight in the filled states and at the Fermi level can be too high."], "caution": "The crystal's structure or ground state is in some doubt; see the notes after the results.", "values": {"filled_shells": {"Y 4d": {"electrons_per_atom": 2.3, "centre_eV": -1.63, "lower_mark_eV": -5.1, "upper_mark_eV": -0.2}, "Ag 4d": {"electrons_per_atom": 9.8, "centre_eV": -5.08, "lower_mark_eV": -5.4, "upper_mark_eV": -4.7}}, "states_at_the_fermi_level_per_eV_per_atom": 0.71, "mean_states_per_eV_per_atom_in_ranges_from_the_fermi_level": {"−1.5 to 0 eV": 0.47, "−0.3 to 0 eV": 0.74, "0 to 0.3 eV": 0.72, "0 to 1.5 eV": 0.77}, "shares_at_the_fermi_level_percent": {"Y 4d": 44, "Ca 3d": 17, "Ag 4d": 4, "the rest": 34}, "states_at_the_fermi_level_per_eV_per_atom_of_its_element": {"Ca 3d": 0.49, "Y 4d": 1.27, "Ag 4d": 0.056}}, "structure": {"cell": {"a": 5.194, "c": 3.579}, "sites": [["Ca", "1a", 0, 0, 0], ["Y", "1c", 0.5, 0.5, 0], ["Ag", "2e", 0, 0.5, 0.5]], "relaxed_in": "r²SCAN", "starting_structure": "a calculated one from the Alexandria database"}, "ground_state": {"method": "r²SCAN", "program": "our DFT code", "energy_above_hull_meV_per_atom": 22, "magnetic_order": "none"}, "notes_on_the_results": {"notes": ["Within 1.5 eV of the Fermi level the density of states, per eV and atom and averaged over about 0.1 eV, is highest (1.18) at +1.15 eV. Within 1.5 eV of the Fermi level it is lowest (0.16) at the lower end of that range.", "The remaining notes are on the crystal's structure and ground state.", "Another structure of this formula, one from Alexandria in space group P4/mmm too but with its atoms arranged differently, lies 9 meV per atom below the crystal."]}, "run_times": {"this_property": ["Our DFT code, r²SCAN single point with density of states, 2 runs (4 atoms, 490 k-points, 3,042-point k-mesh for the density of states): 34 to 48 s each on 4 vCPUs (Intel Xeon).", "Of these, the runs added for the analysis of the shells (methods run: r²SCAN) used 2.3 vCPU-minutes.", "Of these, the runs added for the analysis of the Fermi level (methods run: r²SCAN) used 3.2 vCPU-minutes.", "A calculation may also rest on runs that weren't added for it."]}}